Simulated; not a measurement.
{"material": "amorphous Al₅₅Si₄₅ oxynitride with 30% N", "nominal_atomic_percent": {"Al": 22.0, "N": 18.0, "O": 42.0, "Si": 18.0}, "how_its_cells_were_made": "The learned potential PET-MAD-S 1.6 cooled 6 melts of about 100 atoms (starting temperature 3600 to 4400 K) at 79 to 96 K/ps, with its pressure corrected to DFT's, to 45% of their starting temperature, and then to 300 K in a few ps. VASP, in r²SCAN+rVV10 without spin, then relaxed each glass's atoms and volume at 0 K. Springs kept the hot anions from pairing. So fast a quench leaves more disorder than a real glass has, and the composition may really crystallise or unmix.", "cells": 6, "density": {"method": "The volume that VASP's r²SCAN+rVV10 gave after the learned potential's quench.", "known_error": "It was 4% from the measured density (root mean square) in 45 oxide glasses and dense films.", "g_per_cm3": 2.93}, "thermal_conductivity": {"method": "Calculated by the harmonic theory of Allen and Feldman, in r²SCAN+rVV10 without spin, by our plane-wave PAW DFT code. That relaxed each cell's atoms again at its volume, to 0.003 eV/Å, and found its force constants by perturbation theory, at 500 eV and Γ. They were interpolated to 4×4×4 wavevectors, with the long-ranged forces of the Born charges. A mode's diffusivity sums its couplings to the others by the heat flux, and we gave that sum's delta function a Gaussian's standard deviation of 1.6 meV, which is four spacings of the lower half of the modes. The modes have Bose–Einstein statistics, and the structure is frozen at every temperature. Anharmonicity, the long free paths of sound waves, any electrons' heat and a film's interfaces are left out.", "known_error": "It usually reads low, and it failed its check on films. For about 55 bulk oxide glasses at room temperature, it gave a median 0.8 of the measured value, and 0.65 to 1.1 for eight in ten. About a quarter of those were measured as diffusivities, which we multiplied by our own heat capacities. For 19 oxide and nitride films the median was 0.8 too, but that range was 0.5 to 1.6, and it predicted the changes between one laboratory's films no better than assuming none. In–Zn and In–Ga–Zn oxides read 0.45 to 0.75, and no oxide of Hf or Zr could be checked. Other temperatures are nearly unchecked, and the cold values can be much lower still, as Si₃N₄'s was at 100 K.", "numerical_tests": "In tests on three to fourteen oxide cells each, other k-points, a higher cutoff or HSE06 moved the value at 300 K by under 2%. Twice the atoms moved Al₂O₃'s by 2%, and SiO₂'s by −1 ± 8%. VASP's force constants, with our own sum, agreed within 3% in two cells.", "cautions": ["Some of these results are doubtful; see the notes after them."], "at_300_k_w_per_m_k": 1.27, "its_standard_error_over_the_cells": 0.03, "by_cell_at_300_k_w_per_m_k": {"1": 1.33, "2": 1.25, "3": 1.36, "4": 1.24, "5": 1.21, "6": 1.2}, "thermal_diffusivity_at_300_k_mm2_per_s": 0.577, "by_temperature_w_per_m_k": {"100 K": 0.499, "150 K": 0.78, "200 K": 0.992, "250 K": 1.15, "300 K": 1.27, "400 K": 1.42, "500 K": 1.51, "600 K": 1.57}, "notes_on_the_results": {"cautions": ["In cells 1, 4 and 6, halving or doubling the Gaussian changes the value at 100 K by 10 to 12%."]}}, "minimum_thermal_conductivity": {"method": "Cahill and Pohl's formula, for comparison, with the speeds of sound from Voigt's averages of VASP's r²SCAN+rVV10 elastic constants. For those a learned potential proposed how the ions follow a strain.", "known_error": "For about 75 oxides and nitrides, the value at 300 K was a median 1.0 times the measured one, and 0.7 to 1.6 for eight in ten. Such cells' Young's moduli average about a fifth under the measured ones, so the speeds are probably a tenth low.", "longitudinal_and_transverse_speeds_km_per_s": [8.25, 4.66], "at_300_k_w_per_m_k": 1.4, "at_high_temperature_w_per_m_k": 1.9}, "thermodynamics": {"method": "Our harmonic sums over the same r²SCAN+rVV10 modes of our DFT code, at constant volume.", "known_error": "They weren't checked against measurements. They leave out anharmonicity, expansion, the glass transition and the configurational entropy.", "heat_capacity_j_per_g_k": {"100 K": 0.215, "150 K": 0.379, "200 K": 0.524, "250 K": 0.647, "300 K": 0.748, "400 K": 0.894, "500 K": 0.989, "600 K": 1.05}, "vibrational_entropy_at_300_k_j_per_k_and_mole_of_atoms": 12.4, "zero_point_energy_mev_per_atom": 99.5}, "vibrations": {"method": "Our sums over the same harmonic r²SCAN+rVV10 modes and Allen–Feldman diffusivities of our DFT code, with the cells pooled. A participation ratio is 1 where all atoms share a mode's energy equally.", "known_error": "They weren't checked against measurements. In four cells of various glasses, VASP's wavenumbers agreed within about 5 cm⁻¹ (root mean square). So small a cell describes the lowest band poorly, and overstates a localised mode's participation ratio.", "columns": ["per cent of the modes", "their mean diffusivity in mm²/s", "per cent of the conductivity at 300 K", "their mean participation ratio at Γ", "per cent of the infrared intensity at Γ, by the Born charges of every cell"], "by_wavenumber_per_cm": {"0 to 100": [2.1, 1.441, 8.6, 0.3, 0.2], "100 to 200": [10.2, 0.804, 22.4, 0.47, 1.3], "200 to 300": [13.6, 0.676, 23.3, 0.47, 3.1], "300 to 400": [13.9, 0.594, 18.8, 0.48, 5.8], "400 to 500": [11.4, 0.486, 11.0, 0.46, 8.3], "500 to 600": [10.1, 0.416, 7.0, 0.41, 9.0], "600 to 700": [9.1, 0.337, 4.2, 0.36, 12.4], "700 to 800": [8.0, 0.239, 2.1, 0.27, 13.9], "800 to 900": [6.7, 0.208, 1.2, 0.19, 16.2], "900 to 1000": [6.2, 0.186, 0.7, 0.14, 12.8], "1000 to 1100": [5.7, 0.223, 0.6, 0.14, 11.3], "1100 to 1200": [2.6, 0.212, 0.2, 0.07, 4.7], "1200 to 1300": [0.4, 0.052, 0.0, 0.02, 0.9]}}, "dielectric_response": {"method": "Perturbation theory in r²SCAN+rVV10 by our DFT code, on a shifted 2×2×2 mesh, with the ions' part from the harmonic modes at Γ. One soft mode can dominate that part in a cell, so these are medians over every cell.", "known_error": "These weren't themselves checked against measurements. In 356 oxide cells both constants were a median 2% above those of a method in VASP, whose static constant erred by about 25% against measured oxides. That one was 1.6 to 1.8 times too high for five of nine films with much La or Zr, and only 0.4 to 0.6 of the four highest measured constants, those of Nb₂O₅, SrTa₂O₆, LaLuO₃ and a bismuth borate.", "electronic_dielectric_constant": 3.02, "static_dielectric_constant": 7.55, "mean_born_charges_e": {"Al": 2.76, "N": -2.18, "O": -1.86, "Si": 3.16}}, "run_times": ["r²SCAN+rVV10 relaxation, perturbation theory with a field and Allen–Feldman sums in our DFT code, 6 runs (100 atoms): 255 to 453 s each on 16 vCPUs (AMD EPYC)."]}